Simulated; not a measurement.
{"material": "amorphous B₀.₉Ti₀.₁O₁.₅₅ on GaP", "family": "amorphous insulators on silicon, germanium and other cubic channels", "design": {"channel": "GaP", "host": "B", "guest": "Ti", "share": 0.1, "nitrogen": 0}, "what": "one periodic stack of amorphous B₀.₉Ti₀.₁O₁.₅₅ and GaP(001), with two interfaces", "formula": "Ga48Ti6B52O102P40", "method": "A stack is periodic, with two abrupt interfaces on GaP(001), and has no native oxide, interlayer, hydrogen or fixed charge. Both of the channel's faces end in Ga. The insulator has just enough extra anions to take the electrons of the faces' cut bonds. The insulator was melted and quenched between the faces by the learned potential PET-MAD, with every mass set to 25 u, under restraints that keep the channel whole, its back bonds free of anions, the anions apart and the film unpolarised. Then r²SCAN relaxed it for up to about eight steps at one k-point, with the channel's inner planes held, and lined up the two sides by the potentials at their atoms. The insulator's edges are medians over 6 cells of the glass alone, which PET-MAD quenched and r²SCAN relaxed. They are from PBE0 with 1/ε∞ of exact exchange, in one snapshot of PET-MAD's zero-point and 300 K vibrations. The channel's edges are HSE06's at r²SCAN's lattice, with the valence edge raised as spin–orbit coupling raises r²SCAN's. The code is our DFT code, but for the channel's lattice and spin–orbit shift and the glass's ε∞, which are VASP's.", "check_against_measurements": {"summary": "This method failed its check, against internal photoemission from one group on 12 channels and photoemission from seven groups on silicon. Between channels, a change in the insulator's conduction edge over the channel's valence edge was 0.68 eV off (root mean square), where 0.5 was allowed and predicting no change gives 0.70. A change of insulator was 0.69 eV off for electrons, against 0.64, and 0.87 for holes, against 0.92. Without silica, both were about twice as far off as predicting no change. Against internal photoemission, the conduction edges of insulators other than silica lay 0.5 eV too low on silicon, on average, and 0.5 eV too high on germanium. Barriers for holes were 0.7 eV too high on average, and Al₂O₃'s and HfO₂'s on silicon 0.9 to 2.3 eV too high. Nine of the alloy channels weren't compared, SiGe among them. The channel's gap, which the barrier for electrons subtracts, is unchecked, as are the density, the permittivity and the bonds.", "properties": {}}, "caveats": ["The potential feels no long-range field, and it sets where the ions near the interface end up, and so the interface's dipole. Melting eight pairs again in r²SCAN moved their mean barriers by up to 0.7 eV, and the standard errors leave that out.", "A stack has a gap if r²SCAN gives it over 0.3 eV at its one k-point. The others are averaged in, and the mean is unsound if they are the majority.", "By our own rule, a cell is partly crystallised if its cations' strongest Bragg peak is over half a perfect crystal's. Glassy ones have 0.15 to 0.4 of it, and some lie between.", "The hybrid's gaps of these glasses can miss those of real films by about 2 eV either way. Silica's is 9.9 eV against a measured 8.9 (Afanas'ev and Stesmans, 2000)."], "this_stack": {"electron_barrier_ev": 2.574, "hole_barrier_ev": 3.86, "r2scan_gap_at_one_k_point_ev": 2.147}, "mean_of_all_stacks": {"electron_barrier_ev": 2.242, "hole_barrier_ev": 4.193, "percent_with_a_gap": 90.0}, "partly_crystallised": false, "strongest_bragg_peak_of_the_cations": 0.154, "mean_atom_of_the_channel_faces": {"bonds_to_insulator_anions": 1.875, "bonds_to_insulator_cations": 0.0, "bonds_along_the_face": 0.0, "share_with_under_four_bonds": 0.125}, "largest_force_left_ev_angstrom": 0.11, "quench_ps": 13.8, "structure_from_learned_potential": {"lattice_angstrom": [[10.9, 0.0, 0.0], [0.0, 10.9, 0.0], [0.0, 0.0, 34.743]], "sites_fractional": [["Ga", 0.9795, 0.9707, 0.3913], ["Ga", 0.2508, 0.2679, 0.3881], ["Ga", 0.9787, 0.4739, 0.3902], ["Ga", 0.2493, 0.7597, 0.3918], ["Ga", 0.4782, 0.9802, 0.3934], ["Ga", 0.769, 0.2573, 0.3902], ["Ga", 0.4928, 0.4878, 0.394], ["Ga", 0.7488, 0.7518, 0.384], ["P", 0.1217, 0.3804, 0.3489], ["P", 0.3724, 0.1241, 0.3543], ["P", 0.1224, 0.872, 0.3507], ["P", 0.379, 0.6279, 0.3558], ["P", 0.6284, 0.377, 0.3544], ["P", 0.8809, 0.1196, 0.3528], ["P", 0.618, 0.8799, 0.3518], ["P", 0.8781, 0.6204, 0.3517], ["Ga", 0.0016, 0.2468, 0.3129], ["Ga", 0.2486, 0.0018, 0.3138], ["Ga", 0.0019, 0.7471, 0.3126], ["Ga", 0.2532, 0.5061, 0.3138], ["Ga", 0.5008, 0.2488, 0.3152], ["Ga", 0.7497, 0.0035, 0.3137], ["Ga", 0.4989, 0.7482, 0.3136], ["Ga", 0.748, 0.4998, 0.3134], ["P", 0.125, 0.125, 0.2745], ["P", 0.375, 0.375, 0.2745], ["P", 0.125, 0.625, 0.2745], ["P", 0.375, 0.875, 0.2745], ["P", 0.625, 0.125, 0.2745], ["P", 0.875, 0.375, 0.2745], ["P", 0.625, 0.625, 0.2745], ["P", 0.875, 0.875, 0.2745], ["Ga", 0.0, 0.0, 0.2353], ["Ga", 0.25, 0.25, 0.2353], ["Ga", 0.0, 0.5, 0.2353], ["Ga", 0.25, 0.75, 0.2353], ["Ga", 0.5, 0.0, 0.2353], ["Ga", 0.75, 0.25, 0.2353], ["Ga", 0.5, 0.5, 0.2353], ["Ga", 0.75, 0.75, 0.2353], ["P", 0.125, 0.375, 0.1961], ["P", 0.375, 0.125, 0.1961], ["P", 0.125, 0.875, 0.1961], ["P", 0.375, 0.625, 0.1961], ["P", 0.625, 0.375, 0.1961], ["P", 0.875, 0.125, 0.1961], ["P", 0.625, 0.875, 0.1961], ["P", 0.875, 0.625, 0.1961], ["Ga", 0.0, 0.25, 0.1569], ["Ga", 0.25, 0.0, 0.1569], ["Ga", 0.0, 0.75, 0.1569], ["Ga", 0.25, 0.5, 0.1569], ["Ga", 0.5, 0.25, 0.1569], ["Ga", 0.75, 0.0, 0.1569], ["Ga", 0.5, 0.75, 0.1569], ["Ga", 0.75, 0.5, 0.1569], ["P", 0.125, 0.125, 0.1176], ["P", 0.375, 0.375, 0.1176], ["P", 0.125, 0.625, 0.1176], ["P", 0.375, 0.875, 0.1176], ["P", 0.625, 0.125, 0.1176], ["P", 0.875, 0.375, 0.1176], ["P", 0.625, 0.625, 0.1176], ["P", 0.875, 0.875, 0.1176], ["Ga", 0.9929, 0.0074, 0.0796], ["Ga", 0.2463, 0.2536, 0.0777], ["Ga", 0.003, 0.4977, 0.0768], ["Ga", 0.2465, 0.7504, 0.0811], ["Ga", 0.5006, 0.0032, 0.0779], ["Ga", 0.7533, 0.2461, 0.0766], ["Ga", 0.507, 0.4958, 0.0804], ["Ga", 0.7461, 0.7532, 0.0759], ["P", 0.1312, 0.3808, 0.0345], ["P", 0.3696, 0.1225, 0.0405], ["P", 0.1159, 0.8751, 0.0458], ["P", 0.3767, 0.6209, 0.045], ["P", 0.6165, 0.3675, 0.0381], ["P", 0.8805, 0.1263, 0.0346], ["P", 0.6243, 0.8873, 0.0333], ["P", 0.882, 0.6326, 0.0377], ["Ga", 0.0473, 0.2155, 0.9977], ["Ga", 0.2349, 0.9935, 0.0056], ["Ga", 0.9939, 0.7849, 0.9982], ["Ga", 0.283, 0.4996, 0.9972], ["Ga", 0.4607, 0.2641, 0.9985], ["Ga", 0.7794, 0.9903, 0.9903], ["Ga", 0.4541, 0.7813, 0.0107], ["Ga", 0.7704, 0.4791, 0.0107], ["O", 0.9773, 0.886, 0.6753], ["B", 0.1053, 0.3156, 0.9184], ["O", 0.9547, 0.8452, 0.4773], ["O", 0.3928, 0.9004, 0.5525], ["O", 0.7571, 0.0943, 0.5104], ["O", 0.7888, 0.3703, 0.6695], ["B", 0.4979, 0.8289, 0.7957], ["O", 0.1353, 0.2065, 0.4217], ["Ti", 0.799, 0.5228, 0.687], ["O", 0.8204, 0.6909, 0.4591], ["O", 0.3352, 0.8914, 0.4869], ["B", 0.2542, 0.1275, 0.9083], ["B", 0.5644, 0.9936, 0.7485], ["B", 0.3255, 0.4004, 0.7114], ["O", 0.5359, 0.1677, 0.9641], ["B", 0.108, 0.9674, 0.882], ["B", 0.9549, 0.5454, 0.5901], ["B", 0.1588, 0.0891, 0.4343], ["B", 0.6792, 0.5672, 0.7642], ["B", 0.9298, 0.3653, 0.543], ["O", 0.525, 0.0217, 0.4417], ["O", 0.2674, 0.2631, 0.5391], ["B", 0.9944, 0.9001, 0.5104], ["O", 0.9334, 0.2412, 0.8603], ["O", 0.0609, 0.483, 0.4373], ["O", 0.8478, 0.6091, 0.5864], ["O", 0.159, 0.7272, 0.5851], ["B", 0.8359, 0.2359, 0.8848], ["O", 0.4068, 0.9577, 0.6865], ["B", 0.9893, 0.1377, 0.8459], ["B", 0.8816, 0.7967, 0.451], ["O", 0.124, 0.6324, 0.8842], ["B", 0.7268, 0.2633, 0.6606], ["B", 0.1715, 0.5175, 0.8885], ["O", 0.029, 0.8964, 0.5976], ["O", 0.2162, 0.0138, 0.8961], ["O", 0.7148, 0.1741, 0.687], ["B", 0.0738, 0.9321, 0.6987], ["O", 0.3208, 0.843, 0.9817], ["O", 0.1011, 0.4373, 0.9108], ["O", 0.2107, 0.1271, 0.5887], ["O", 0.5363, 0.4427, 0.5149], ["O", 0.1758, 0.917, 0.8069], ["O", 0.2291, 0.6396, 0.6437], ["O", 0.3201, 0.3771, 0.8165], ["O", 0.2774, 0.4777, 0.8734], ["Ti", 0.8876, 0.939, 0.6205], ["O", 0.538, 0.7233, 0.812], ["Ti", 0.986, 0.3265, 0.4656], ["O", 0.9573, 0.0154, 0.5189], ["O", 0.3195, 0.2136, 0.774], ["B", 0.3297, 0.949, 0.5225], ["O", 0.3503, 0.8763, 0.418], ["O", 0.642, 0.9968, 0.719], ["O", 0.1896, 0.9288, 0.6847], ["O", 0.0145, 0.1307, 0.8076], ["B", 0.4723, 0.9713, 0.6529], ["O", 0.0166, 0.6898, 0.7539], ["O", 0.0083, 0.2805, 0.9453], ["O", 0.5002, 0.0747, 0.5743], ["O", 0.8204, 0.8236, 0.721], ["O", 0.0752, 0.9985, 0.4324], ["O", 0.4242, 0.9258, 0.6193], ["B", 0.8564, 0.8954, 0.6923], ["O", 0.6013, 0.1972, 0.4749], ["O", 0.7515, 0.146, 0.8823], ["O", 0.3401, 0.2848, 0.6971], ["B", 0.7145, 0.6297, 0.4498], ["O", 0.0389, 0.5787, 0.6179], ["B", 0.9304, 0.1787, 0.5873], ["B", 0.1464, 0.1944, 0.6154], ["O", 0.3402, 0.3401, 0.4795], ["B", 0.4409, 0.9674, 0.5826], ["B", 0.5591, 0.3542, 0.5412], ["O", 0.5709, 0.0617, 0.9073], ["O", 0.9036, 0.3954, 0.5056], ["O", 0.2722, 0.5324, 0.4518], ["O", 0.0224, 0.2074, 0.6126], ["O", 0.4855, 0.4835, 0.4498], ["O", 0.579, 0.5288, 0.7847], ["B", 0.8023, 0.6853, 0.615], ["Ti", 0.5356, 0.2136, 0.6027], ["O", 0.091, 0.8435, 0.8807], ["O", 0.182, 0.2315, 0.9044], ["O", 0.0148, 0.0422, 0.8702], ["O", 0.5766, 0.893, 0.7729], ["B", 0.3479, 0.4696, 0.8412], ["O", 0.6912, 0.5334, 0.7266], ["O", 0.5825, 0.0305, 0.6525], ["B", 0.3176, 0.2507, 0.6597], ["O", 0.8615, 0.4074, 0.9746], ["B", 0.0421, 0.6194, 0.7221], ["B", 0.2466, 0.1473, 0.5517], ["B", 0.2468, 0.3076, 0.5026], ["O", 0.158, 0.6226, 0.7083], ["O", 0.6756, 0.5479, 0.4764], ["O", 0.3732, 0.3821, 0.9761], ["B", 0.3205, 0.9441, 0.4523], ["O", 0.9137, 0.8822, 0.7986], ["B", 0.2938, 0.9766, 0.702], ["B", 0.8786, 0.0971, 0.5009], ["O", 0.9094, 0.2464, 0.5547], ["O", 0.7601, 0.0692, 0.9452], ["O", 0.3701, 0.1409, 0.9208], ["O", 0.4128, 0.2203, 0.637], ["O", 0.8648, 0.8567, 0.9774], ["B", 0.6696, 0.052, 0.6836], ["O", 0.8657, 0.8496, 0.4141], ["O", 0.14, 0.6739, 0.4206], ["O", 0.9522, 0.5508, 0.7051], ["B", 0.567, 0.4886, 0.4805], ["O", 0.2565, 0.7546, 0.8447], ["B", 0.4901, 0.122, 0.931], ["B", 0.3264, 0.3363, 0.7797], ["B", 0.5191, 0.5996, 0.8113], ["B", 0.6699, 0.1847, 0.5072], ["O", 0.6485, 0.2632, 0.5371], ["B", 0.2726, 0.8452, 0.8179], ["O", 0.2809, 0.045, 0.7344], ["O", 0.8222, 0.329, 0.9119], ["O", 0.1981, 0.2416, 0.6479], ["O", 0.3604, 0.3767, 0.4104], ["O", 0.0382, 0.9771, 0.7332], ["O", 0.3261, 0.421, 0.7501], ["O", 0.9206, 0.173, 0.4724], ["B", 0.3512, 0.4277, 0.4505], ["O", 0.2605, 0.0526, 0.5261], ["O", 0.7941, 0.8092, 0.6072], ["Ti", 0.0411, 0.9809, 0.786], ["O", 0.1453, 0.0983, 0.9775], ["B", 0.0876, 0.8208, 0.572], ["O", 0.8569, 0.0799, 0.595], ["O", 0.3142, 0.493, 0.6848], ["O", 0.2758, 0.0612, 0.4466], ["O", 0.7908, 0.9736, 0.6698], ["O", 0.7682, 0.6394, 0.6495], ["B", 0.2309, 0.5834, 0.6788], ["B", 0.1426, 0.6505, 0.616], ["O", 0.6563, 0.6485, 0.4155], ["B", 0.3651, 0.1157, 0.7545], ["O", 0.0733, 0.8346, 0.5331], ["O", 0.6674, 0.1457, 0.4115], ["O", 0.4853, 0.0879, 0.7571], ["O", 0.3801, 0.8706, 0.7998], ["Ti", 0.8705, 0.7588, 0.7667], ["B", 0.8923, 0.3442, 0.9433], ["B", 0.1588, 0.7441, 0.8701], ["O", 0.9805, 0.447, 0.5679], ["O", 0.2882, 0.6315, 0.9634], ["O", 0.1267, 0.3172, 0.4921], ["O", 0.1188, 0.7692, 0.9636], ["B", 0.5999, 0.121, 0.4432], ["O", 0.443, 0.5484, 0.8375], ["O", 0.7669, 0.6387, 0.7816], ["B", 0.1613, 0.5638, 0.438], ["B", 0.6938, 0.0895, 0.9133], ["B", 0.2372, 0.743, 0.9688], ["O", 0.8809, 0.3566, 0.4158], ["O", 0.4966, 0.351, 0.5745], ["O", 0.6807, 0.255, 0.6241]]}, "structure_after_r2scan": {"lattice_angstrom": [[10.9, 0.0, 0.0], [0.0, 10.9, 0.0], [0.0, 0.0, 34.743]], "sites_fractional": [["Ga", 0.979, 0.9696, 0.393], ["Ga", 0.2512, 0.2653, 0.3884], ["Ga", 0.9792, 0.4747, 0.3907], ["Ga", 0.2501, 0.7581, 0.3919], ["Ga", 0.4798, 0.9805, 0.3934], ["Ga", 0.7691, 0.2585, 0.3914], ["Ga", 0.4923, 0.4878, 0.3939], ["Ga", 0.7487, 0.75, 0.3844], ["P", 0.1217, 0.3797, 0.3494], ["P", 0.3737, 0.1235, 0.3544], ["P", 0.122, 0.8728, 0.3516], ["P", 0.3788, 0.6273, 0.3556], ["P", 0.629, 0.3769, 0.3546], ["P", 0.8808, 0.1195, 0.354], ["P", 0.6191, 0.8795, 0.3521], ["P", 0.8788, 0.6203, 0.3517], ["Ga", 0.0009, 0.2463, 0.3132], ["Ga", 0.2484, 0.0015, 0.3139], ["Ga", 0.0023, 0.748, 0.3127], ["Ga", 0.2526, 0.5052, 0.3138], ["Ga", 0.5013, 0.249, 0.3151], ["Ga", 0.7506, 0.0039, 0.3139], ["Ga", 0.4991, 0.7484, 0.3136], ["Ga", 0.7483, 0.4996, 0.3133], ["P", 0.125, 0.125, 0.2745], ["P", 0.375, 0.375, 0.2745], ["P", 0.125, 0.625, 0.2745], ["P", 0.375, 0.875, 0.2745], ["P", 0.625, 0.125, 0.2745], ["P", 0.875, 0.375, 0.2745], ["P", 0.625, 0.625, 0.2745], ["P", 0.875, 0.875, 0.2745], ["Ga", 0.0, 0.0, 0.2353], ["Ga", 0.25, 0.25, 0.2353], ["Ga", 0.0, 0.5, 0.2353], ["Ga", 0.25, 0.75, 0.2353], ["Ga", 0.5, 0.0, 0.2353], ["Ga", 0.75, 0.25, 0.2353], ["Ga", 0.5, 0.5, 0.2353], ["Ga", 0.75, 0.75, 0.2353], ["P", 0.125, 0.375, 0.1961], ["P", 0.375, 0.125, 0.1961], ["P", 0.125, 0.875, 0.1961], ["P", 0.375, 0.625, 0.1961], ["P", 0.625, 0.375, 0.1961], ["P", 0.875, 0.125, 0.1961], ["P", 0.625, 0.875, 0.1961], ["P", 0.875, 0.625, 0.1961], ["Ga", 0.0, 0.25, 0.1569], ["Ga", 0.25, 0.0, 0.1569], ["Ga", 0.0, 0.75, 0.1569], ["Ga", 0.25, 0.5, 0.1569], ["Ga", 0.5, 0.25, 0.1569], ["Ga", 0.75, 0.0, 0.1569], ["Ga", 0.5, 0.75, 0.1569], ["Ga", 0.75, 0.5, 0.1569], ["P", 0.125, 0.125, 0.1176], ["P", 0.375, 0.375, 0.1176], ["P", 0.125, 0.625, 0.1176], ["P", 0.375, 0.875, 0.1176], ["P", 0.625, 0.125, 0.1176], ["P", 0.875, 0.375, 0.1176], ["P", 0.625, 0.625, 0.1176], ["P", 0.875, 0.875, 0.1176], ["Ga", 0.9924, 0.0074, 0.0795], ["Ga", 0.247, 0.2529, 0.0776], ["Ga", 0.0027, 0.4969, 0.0769], ["Ga", 0.2469, 0.7504, 0.0814], ["Ga", 0.5001, 0.003, 0.078], ["Ga", 0.753, 0.2466, 0.0767], ["Ga", 0.5065, 0.4965, 0.0806], ["Ga", 0.7462, 0.753, 0.0761], ["P", 0.1312, 0.38, 0.0346], ["P", 0.3703, 0.1223, 0.0402], ["P", 0.117, 0.8745, 0.0461], ["P", 0.3754, 0.6209, 0.0453], ["P", 0.6171, 0.3689, 0.0386], ["P", 0.8777, 0.1253, 0.0343], ["P", 0.6231, 0.8865, 0.0337], ["P", 0.8833, 0.6325, 0.0382], ["Ga", 0.0465, 0.2134, 0.999], ["Ga", 0.2363, 0.9922, 0.0057], ["Ga", 0.994, 0.783, 0.9991], ["Ga", 0.2819, 0.4998, 0.9976], ["Ga", 0.4639, 0.2668, 0.9994], ["Ga", 0.7752, 0.9868, 0.9903], ["Ga", 0.4542, 0.7798, 0.0105], ["Ga", 0.7712, 0.4798, 0.0107], ["O", 0.9834, 0.8906, 0.6749], ["B", 0.1073, 0.3118, 0.9191], ["O", 0.9408, 0.8407, 0.48], ["O", 0.4026, 0.9006, 0.5519], ["O", 0.7577, 0.0964, 0.5123], ["O", 0.7911, 0.3685, 0.673], ["B", 0.4872, 0.8201, 0.7925], ["O", 0.1348, 0.198, 0.4202], ["Ti", 0.8072, 0.5238, 0.6879], ["O", 0.83, 0.6762, 0.4562], ["O", 0.3424, 0.8868, 0.4866], ["B", 0.2538, 0.1207, 0.9136], ["B", 0.5644, 0.9869, 0.7483], ["B", 0.3163, 0.4045, 0.7076], ["O", 0.546, 0.1748, 0.9653], ["B", 0.1135, 0.963, 0.8824], ["B", 0.9686, 0.5495, 0.5901], ["B", 0.1588, 0.0831, 0.4345], ["B", 0.6788, 0.5797, 0.7642], ["B", 0.9366, 0.3669, 0.5446], ["O", 0.5245, 0.0209, 0.4421], ["O", 0.2683, 0.2602, 0.5385], ["B", 0.9938, 0.9035, 0.5095], ["O", 0.9345, 0.2356, 0.8643], ["O", 0.063, 0.4818, 0.4377], ["O", 0.8623, 0.6144, 0.5864], ["O", 0.1687, 0.739, 0.5837], ["B", 0.8332, 0.2322, 0.8873], ["O", 0.4086, 0.977, 0.6855], ["B", 0.9909, 0.1358, 0.8479], ["B", 0.8817, 0.7894, 0.451], ["O", 0.127, 0.6267, 0.8822], ["B", 0.7274, 0.2633, 0.6628], ["B", 0.1745, 0.5119, 0.8876], ["O", 0.0302, 0.901, 0.5958], ["O", 0.2181, 0.0095, 0.8988], ["O", 0.7119, 0.1734, 0.6888], ["B", 0.0774, 0.941, 0.6981], ["O", 0.3199, 0.8423, 0.9821], ["O", 0.1022, 0.4323, 0.9092], ["O", 0.2151, 0.1204, 0.5874], ["O", 0.5382, 0.4431, 0.5145], ["O", 0.1722, 0.9209, 0.8062], ["O", 0.2319, 0.6656, 0.6452], ["O", 0.3067, 0.3988, 0.8125], ["O", 0.2843, 0.4741, 0.8746], ["Ti", 0.8909, 0.9412, 0.6201], ["O", 0.5207, 0.7226, 0.8146], ["Ti", 0.9847, 0.3291, 0.4661], ["O", 0.96, 0.0203, 0.5171], ["O", 0.3398, 0.2274, 0.774], ["B", 0.338, 0.9463, 0.5218], ["O", 0.354, 0.8731, 0.4176], ["O", 0.6433, 0.9904, 0.719], ["O", 0.1928, 0.9436, 0.6839], ["O", 0.015, 0.1355, 0.8094], ["B", 0.4765, 0.9776, 0.6521], ["O", 0.016, 0.6867, 0.7569], ["O", 0.0114, 0.2799, 0.946], ["O", 0.509, 0.0759, 0.5738], ["O", 0.829, 0.8213, 0.7202], ["O", 0.0729, 0.9936, 0.4349], ["O", 0.4277, 0.9303, 0.6189], ["B", 0.8631, 0.8976, 0.6923], ["O", 0.5975, 0.1936, 0.4772], ["O", 0.7453, 0.1462, 0.8829], ["O", 0.347, 0.2915, 0.6942], ["B", 0.7207, 0.6189, 0.4481], ["O", 0.0551, 0.5858, 0.6165], ["B", 0.9316, 0.1761, 0.5875], ["B", 0.1513, 0.1848, 0.6147], ["O", 0.3415, 0.3391, 0.4793], ["B", 0.4486, 0.9693, 0.582], ["B", 0.5591, 0.3585, 0.5419], ["O", 0.5627, 0.0643, 0.9085], ["O", 0.9111, 0.3997, 0.5074], ["O", 0.2734, 0.5323, 0.4526], ["O", 0.0268, 0.1944, 0.6126], ["O", 0.4865, 0.4826, 0.4497], ["O", 0.5752, 0.5384, 0.7824], ["B", 0.8121, 0.6857, 0.6151], ["Ti", 0.544, 0.2172, 0.6012], ["O", 0.1003, 0.8389, 0.8797], ["O", 0.188, 0.2277, 0.9073], ["O", 0.0202, 0.0369, 0.8703], ["O", 0.5722, 0.883, 0.7718], ["B", 0.3505, 0.4702, 0.8412], ["O", 0.6993, 0.5494, 0.7267], ["O", 0.591, 0.0258, 0.6521], ["B", 0.3244, 0.2485, 0.6576], ["O", 0.8685, 0.4071, 0.9763], ["B", 0.0456, 0.6237, 0.7239], ["B", 0.251, 0.1432, 0.5505], ["B", 0.2476, 0.3037, 0.5018], ["O", 0.1595, 0.6394, 0.7091], ["O", 0.683, 0.5353, 0.4746], ["O", 0.373, 0.3823, 0.9771], ["B", 0.3244, 0.94, 0.4519], ["O", 0.9123, 0.8895, 0.7979], ["B", 0.296, 0.9937, 0.7011], ["B", 0.877, 0.1001, 0.5004], ["O", 0.9122, 0.2486, 0.556], ["O", 0.7565, 0.0565, 0.9438], ["O", 0.3638, 0.1279, 0.9316], ["O", 0.4199, 0.2164, 0.6353], ["O", 0.8605, 0.8513, 0.9801], ["B", 0.6733, 0.0491, 0.6841], ["O", 0.8649, 0.8472, 0.415], ["O", 0.1411, 0.6739, 0.4214], ["O", 0.9603, 0.5509, 0.7062], ["B", 0.5702, 0.4848, 0.4796], ["O", 0.2495, 0.7451, 0.8386], ["B", 0.4892, 0.1219, 0.9349], ["B", 0.3231, 0.3497, 0.7768], ["B", 0.518, 0.598, 0.8122], ["B", 0.6681, 0.1839, 0.509], ["O", 0.6458, 0.2634, 0.539], ["B", 0.2642, 0.8378, 0.8123], ["O", 0.2834, 0.0636, 0.7334], ["O", 0.8196, 0.3234, 0.9149], ["O", 0.2043, 0.232, 0.6471], ["O", 0.359, 0.3777, 0.4103], ["O", 0.0405, 0.9842, 0.7327], ["O", 0.3127, 0.4287, 0.746], ["O", 0.9132, 0.1775, 0.4716], ["B", 0.3516, 0.4275, 0.4504], ["O", 0.2689, 0.05, 0.5249], ["O", 0.798, 0.8099, 0.6089], ["Ti", 0.0391, 0.9889, 0.7856], ["O", 0.1407, 0.0944, 0.9784], ["B", 0.0933, 0.8286, 0.5702], ["O", 0.8526, 0.081, 0.5951], ["O", 0.294, 0.4934, 0.6805], ["O", 0.276, 0.0553, 0.4463], ["O", 0.7976, 0.9788, 0.6711], ["O", 0.7798, 0.6351, 0.6493], ["B", 0.2262, 0.5976, 0.6784], ["B", 0.1528, 0.6651, 0.6152], ["O", 0.6563, 0.6451, 0.4155], ["B", 0.3734, 0.1251, 0.754], ["O", 0.0789, 0.8421, 0.5314], ["O", 0.6642, 0.1513, 0.4132], ["O", 0.4885, 0.0822, 0.7581], ["O", 0.3663, 0.8547, 0.7904], ["Ti", 0.8713, 0.7621, 0.7673], ["B", 0.895, 0.3425, 0.9448], ["B", 0.1603, 0.7375, 0.867], ["O", 0.9894, 0.4457, 0.57], ["O", 0.2859, 0.6314, 0.9637], ["O", 0.1281, 0.3083, 0.4905], ["O", 0.1175, 0.771, 0.9639], ["B", 0.5976, 0.1215, 0.4445], ["O", 0.4578, 0.5334, 0.8398], ["O", 0.7614, 0.6503, 0.7842], ["B", 0.1627, 0.5632, 0.4384], ["B", 0.6875, 0.087, 0.9134], ["B", 0.2357, 0.7434, 0.9689], ["O", 0.8802, 0.3599, 0.4168], ["O", 0.499, 0.3591, 0.5757], ["O", 0.6843, 0.2582, 0.6258]]}, "definitions": "The barrier for holes is the channel's valence edge less the insulator's, and that for electrons is the insulator's conduction edge less the channel's. By our own rule, the glass's valence edge passes over one filled level for every 20 anions, which in oxides usually puts it 0.2 to 0.7 eV under the highest, and with nitrogen can put it further. Its conduction edge passes over up to as many empty levels that are spread over fewer than ten atoms.", "run_times": ["r²SCAN and HSE06 on the channel's crystal in our DFT code (8 atoms): 15 s on 16 vCPUs (AMD EPYC).", "melt, quench and vibrations of the glass with PET-MAD, 6 runs (130 atoms): 2,050 to 2,421 s each on 4 vCPUs (Intel Xeon).", "r²SCAN relaxation of the glass in our DFT code, 6 runs (130 atoms): 234 to 874 s each on 16 vCPUs (AMD EPYC).", "levels of the glass in our DFT code, once with HSE06 and twice with dielectric-dependent PBE0, 6 runs (130 atoms): 256 to 439 s each on 16 vCPUs (AMD EPYC).", "melt and quench of the insulator on the channel with PET-MAD, 10 runs (248 atoms): 749 to 1,585 s each on 16 vCPUs (AMD EPYC, Intel Xeon).", "r²SCAN relaxation of the stack in our DFT code, 10 runs (248 atoms): 198 to 351 s each on 16 vCPUs (AMD EPYC, Intel Xeon)."]}